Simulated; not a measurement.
{"formula": "La2Ge2Bi", "space_group": "Cmmm", "property": "plasma frequency and Fermi velocity", "method": {"name": "r²SCAN+rVV10", "program": "The DFT code and BoltzTraP2 26.3.1", "known_error": "In our tests on 28 metals, its plasma frequencies missed the measured ones by 13% in the median and were mostly too high, most of all in the magnets Fe and FeSn, at 1.7 and 2.6 times the measured."}, "notes": ["BoltzTraP2 interpolated the bands from 678 irreducible k-points. The sums over the Fermi surface are at 300 K, without spin–orbit coupling. The plasma frequency is Drude's, unscreened. All electrons are taken to have one mean free path λ, which isn't calculated. Correlations that make electrons heavier are left out."], "structure": {"cell": {"a": 4.144, "b": 14.99, "c": 4.345}, "sites": [["La", "4i", 0, 0.1328, 0], ["Ge", "4j", 0, 0.2995, 0.5], ["Bi", "2c", 0.5, 0, 0.5]], "relaxed_in": "r²SCAN+rVV10", "starting_structure": "a calculated one from the Alexandria database"}, "values": {"plasma_frequency_eV": 3.78, "rms_fermi_velocity_1e5_m_per_s": 6.24, "resistivity_times_mean_free_path_1e-16_ohm_m2": 23.2, "lowest_plasma_frequency_eV": 2.72, "highest_plasma_frequency_eV": 4.21, "resistivity_times_mean_free_path_along_best_axis_1e-16_ohm_m2": 16.2, "resistivity_times_mean_free_path_along_worst_axis_1e-16_ohm_m2": 38.7}, "ground_state": {"method": "r²SCAN+rVV10", "program": "dft", "energy_above_hull_meV_per_atom": 56, "magnetic_order": "none"}, "notes_on_the_results": {"notes": ["The plasma frequency is 4.21 eV along b, 4.20 along c and 2.72 along a, with a root mean square of 3.78. On their own k-mesh, these sums have 0.38 states per eV and atom at the Fermi level.", "The resistivity times λ is 16.2 × 10⁻¹⁶ Ω m² along c, 24.1 along b and 38.7 along a, with a harmonic mean of 23.2."]}, "run_times": {"this_property": ["r²SCAN+rVV10 single point with band energies (5 atoms, 336 k-points, bands at 116 k-points): 12 s on 4 vCPUs (AMD EPYC).", "r²SCAN+rVV10 single point with band energies, 4 runs (5 atoms, 336 k-points): from 8 s (bands at 302 k-points) to 11 s (bands at 320 k-points) on 16 vCPUs (AMD EPYC), summing to 39 s.", "BoltzTraP2, band interpolation and Boltzmann transport, 3 runs (5 atoms, 4 bands): from 7 s (116 irreducible k-points) to 8 s (678 irreducible k-points) on 4 vCPUs (AMD EPYC), summing to 22 s.", "Together these used 13 vCPU-minutes."]}}